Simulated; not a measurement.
{"material": "amorphous Ti₀.₉Hf₀.₁O₁.₂₂N₀.₅₂ on GaN", "family": "amorphous insulators on GaN and silicon carbide", "design": {"channel": "GaN", "host": "Ti", "guest": "Hf", "share": 0.1, "nitrogen": 0.3}, "what": "one periodic stack of amorphous Ti₀.₉Hf₀.₁O₁.₂₂N₀.₅₂ and GaN(0001), with two interfaces", "formula": "Ga120Hf4Ti37H18N144O55", "method": "Quenched from the melt with the learned potential PET-MAD, and partly relaxed in r²SCAN with the channel's inner planes held. The barriers use this stack's line-up, HSE06 edges for the channel, and dielectric-dependent PBE0 edges for the vibrating glass. The channel is two mirrored halves, whose backs are capped with hydrogen and face each other across a gap.", "check_against_measurements": {"summary": "Barriers for holes were compared with 18 photoemission values from three groups, mostly of simple oxides on GaN. A change of insulator within one group's values was 0.63 eV off, against 1.03 eV for predicting no change, but among the metal oxides alone it was hardly better than predicting no change. Barriers for electrons failed the same check (1.6 eV off, no better than no change), and oxynitrides, the interface's own dipole and the other properties are unchecked.", "properties": {"barrier for holes": {"bar": "missed, with an error in a change of 0.63 eV, where 0.5 was allowed and predicting no change gives 1.03", "least_change_taken_as_resolved": "0.65 eV"}}, "failed": {"barrier for electrons": "an error in a change of 1.63 eV, against a bar of 0.50 and 1.60 for predicting no change"}}, "known_limit": "Against 12 measured cases on GaN and SiC, ten of this method's conduction edges were within about 0.8 eV, as often high as low. MgO's was about 3 eV too low, and that of an oxide of Al and Ti 1.5 eV too high. So a change in the barrier for electrons between insulators was no better than predicting none.", "caveats": ["By our own rule, a cell is partly crystallised if its cations' strongest Bragg peak is over half a perfect crystal's. Glassy ones have 0.15 to 0.4 of it, and some lie between.", "The hybrid's gaps of these glasses can miss those of real films by about 2 eV either way. Silica's is 9.9 eV against a measured 8.9 (Afanas'ev and Stesmans, 2000), and MgO's barriers on GaN are 2.3 eV for holes and 0.1 for electrons, against a measured 1.2 and 2.8 (Supardan and colleagues, 2019)."], "against_photoemission": "This very pair wasn't compared. In the check's TiO₂ on GaN, the insulator's conduction edge over the channel's valence edge is 0.53 eV above one group's measured value, and the barrier for holes is 0.34 eV above one group's measured value. Nitrogen moves the valence edge, and this design may miss by another amount.", "quench_ps": 13.8, "partly_crystallised": false, "strongest_bragg_peak_of_the_cations": 0.419, "barriers_ev": {"electrons": 0.158, "holes": -0.095}, "r2scan_gap_at_one_k_point_ev": 1.869, "largest_force_left_ev_angstrom": 0.092, "structure_from_learned_potential": {"lattice_angstrom": [[9.567, 5.524, 0.0], [-9.567, 5.524, 0.0], [0.0, 0.0, 43.746]], "sites_fractional": [["Ga", 0.9982, 0.4985, 0.6399], ["Ga", 0.1636, 0.8315, 0.6414], ["Ga", 0.995, 0.9949, 0.6433], ["Ga", 0.1655, 0.3307, 0.6412], ["Ga", 0.3342, 0.6646, 0.6399], ["Ga", 0.3303, 0.165, 0.6423], ["Ga", 0.496, 0.4962, 0.6403], ["Ga", 0.6632, 0.8319, 0.6417], ["Ga", 0.4992, 0.9996, 0.6421], ["Ga", 0.6614, 0.3316, 0.6409], ["Ga", 0.8337, 0.6644, 0.6422], ["Ga", 0.8323, 0.167, 0.6405], ["N", 0.1662, 0.6668, 0.6269], ["N", 0.3306, 0.9982, 0.6272], ["N", 0.162, 0.1622, 0.6275], ["N", 0.3295, 0.4973, 0.6258], ["N", 0.4986, 0.8328, 0.6267], ["N", 0.4946, 0.3291, 0.6254], ["N", 0.6658, 0.6655, 0.628], ["N", 0.8312, 0.9984, 0.6271], ["N", 0.6655, 0.166, 0.6272], ["N", 0.8309, 0.497, 0.6268], ["N", 0.9991, 0.833, 0.6269], ["N", 0.9994, 0.3321, 0.6265], ["Ga", 0.1668, 0.6672, 0.5819], ["Ga", 0.333, 0.0001, 0.5824], ["Ga", 0.1662, 0.1657, 0.5826], ["Ga", 0.3327, 0.4993, 0.5815], ["Ga", 0.5002, 0.8337, 0.582], ["Ga", 0.4989, 0.3323, 0.5816], ["Ga", 0.6669, 0.6667, 0.5825], ["Ga", 0.8336, 0.9997, 0.5823], ["Ga", 0.6664, 0.1666, 0.5822], ["Ga", 0.8327, 0.4996, 0.5821], ["Ga", 0.0001, 0.8338, 0.5823], ["Ga", 0.0003, 0.333, 0.5818], ["N", 0.0, 0.5, 0.5674], ["N", 0.1667, 0.8333, 0.5674], ["N", 0.0, 0.0, 0.5674], ["N", 0.1667, 0.3333, 0.5674], ["N", 0.3333, 0.6667, 0.5674], ["N", 0.3333, 0.1667, 0.5674], ["N", 0.5, 0.5, 0.5674], ["N", 0.6667, 0.8333, 0.5674], ["N", 0.5, 0.0, 0.5674], ["N", 0.6667, 0.3333, 0.5674], ["N", 0.8333, 0.6667, 0.5674], ["N", 0.8333, 0.1667, 0.5674], ["Ga", 0.0, 0.5, 0.5226], ["Ga", 0.1667, 0.8333, 0.5226], ["Ga", 0.0, 0.0, 0.5226], ["Ga", 0.1667, 0.3333, 0.5226], ["Ga", 0.3333, 0.6667, 0.5226], ["Ga", 0.3333, 0.1667, 0.5226], ["Ga", 0.5, 0.5, 0.5226], ["Ga", 0.6667, 0.8333, 0.5226], ["Ga", 0.5, 0.0, 0.5226], ["Ga", 0.6667, 0.3333, 0.5226], ["Ga", 0.8333, 0.6667, 0.5226], ["Ga", 0.8333, 0.1667, 0.5226], ["N", 0.1667, 0.6667, 0.508], ["N", 0.3333, 1.0, 0.508], ["N", 0.1667, 0.1667, 0.508], ["N", 0.3333, 0.5, 0.508], ["N", 0.5, 0.8333, 0.508], ["N", 0.5, 0.3333, 0.508], ["N", 0.6667, 0.6667, 0.508], ["N", 0.8333, 1.0, 0.508], ["N", 0.6667, 0.1667, 0.508], ["N", 0.8333, 0.5, 0.508], ["N", 0.0, 0.8333, 0.508], ["N", 1.0, 0.3333, 0.508], ["Ga", 0.1667, 0.6667, 0.4633], ["Ga", 0.3333, 1.0, 0.4633], ["Ga", 0.1667, 0.1667, 0.4633], ["Ga", 0.3333, 0.5, 0.4633], ["Ga", 0.5, 0.8333, 0.4633], ["Ga", 0.5, 0.3333, 0.4633], ["Ga", 0.6667, 0.6667, 0.4633], ["Ga", 0.8333, 1.0, 0.4633], ["Ga", 0.6667, 0.1667, 0.4633], ["Ga", 0.8333, 0.5, 0.4633], ["Ga", 0.0, 0.8333, 0.4633], ["Ga", 1.0, 0.3333, 0.4633], ["N", 0.0, 0.5, 0.4486], ["N", 0.1667, 0.8333, 0.4486], ["N", 0.0, 0.0, 0.4486], ["N", 0.1667, 0.3333, 0.4486], ["N", 0.3333, 0.6667, 0.4486], ["N", 0.3333, 0.1667, 0.4486], ["N", 0.5, 0.5, 0.4486], ["N", 0.6667, 0.8333, 0.4486], ["N", 0.5, 0.0, 0.4486], ["N", 0.6667, 0.3333, 0.4486], ["N", 0.8333, 0.6667, 0.4486], ["N", 0.8333, 0.1667, 0.4486], ["Ga", 0.0, 0.5, 0.4039], ["Ga", 0.1667, 0.8333, 0.4039], ["Ga", 0.0, 0.0, 0.4039], ["Ga", 0.1667, 0.3333, 0.4039], ["Ga", 0.3333, 0.6667, 0.4039], ["Ga", 0.3333, 0.1667, 0.4039], ["Ga", 0.5, 0.5, 0.4039], ["Ga", 0.6667, 0.8333, 0.4039], ["Ga", 0.5, 0.0, 0.4039], ["Ga", 0.6667, 0.3333, 0.4039], ["Ga", 0.8333, 0.6667, 0.4039], ["Ga", 0.8333, 0.1667, 0.4039], ["N", 0.1667, 0.6667, 0.3893], ["N", 0.3333, 1.0, 0.3893], ["N", 0.1667, 0.1667, 0.3893], ["N", 0.3333, 0.5, 0.3893], ["N", 0.5, 0.8333, 0.3893], ["N", 0.5, 0.3333, 0.3893], ["N", 0.6667, 0.6667, 0.3893], ["N", 0.8333, 1.0, 0.3893], ["N", 0.6667, 0.1667, 0.3893], ["N", 0.8333, 0.5, 0.3893], ["N", 0.0, 0.8333, 0.3893], ["N", 1.0, 0.3333, 0.3893], ["H", 0.3333, 1.0, 0.366], ["H", 0.1667, 0.1667, 0.366], ["H", 0.3333, 0.5, 0.366], ["H", 0.5, 0.8333, 0.366], ["H", 0.6667, 0.6667, 0.366], ["H", 0.6667, 0.1667, 0.366], ["H", 0.8333, 0.5, 0.366], ["H", 0.0, 0.8333, 0.366], ["H", 1.0, 0.3333, 0.366], ["Ga", 0.0018, 0.5051, 0.0006], ["Ga", 0.1714, 0.835, 0.9998], ["Ga", 0.0022, 0.0019, 0.001], ["Ga", 0.1633, 0.3355, 0.9992], ["Ga", 0.3351, 0.6686, 0.0012], ["Ga", 0.3346, 0.1678, 0.0021], ["Ga", 0.5011, 0.5019, 0.999], ["Ga", 0.6692, 0.834, 0.9976], ["Ga", 0.4998, 0.0009, 0.0004], ["Ga", 0.6668, 0.3371, 0.0021], ["Ga", 0.833, 0.6694, 1.0], ["Ga", 0.8353, 0.1687, 0.9994], ["N", 0.1709, 0.6705, 0.0158], ["N", 0.3346, 0.0008, 0.0158], ["N", 0.1668, 0.1706, 0.0141], ["N", 0.3325, 0.4989, 0.014], ["N", 0.5039, 0.8355, 0.0142], ["N", 0.4989, 0.3361, 0.0156], ["N", 0.6673, 0.6694, 0.0148], ["N", 0.8341, 0.0008, 0.0141], ["N", 0.6684, 0.1688, 0.0142], ["N", 0.8339, 0.5034, 0.015], ["N", 0.0029, 0.8346, 0.0142], ["N", 0.9981, 0.3353, 0.0147], ["Ga", 0.1675, 0.6675, 0.0598], ["Ga", 0.3333, 0.9994, 0.0598], ["Ga", 0.1666, 0.1676, 0.0593], ["Ga", 0.3333, 0.4995, 0.0589], ["Ga", 0.5011, 0.8336, 0.059], ["Ga", 0.4999, 0.3343, 0.0598], ["Ga", 0.6667, 0.6673, 0.059], ["Ga", 0.8328, 0.9996, 0.0589], ["Ga", 0.6672, 0.1668, 0.0592], ["Ga", 0.8338, 0.5009, 0.0595], ["Ga", 0.0006, 0.8332, 0.0591], ["Ga", 0.9997, 0.3335, 0.0592], ["N", 0.0, 0.5, 0.074], ["N", 0.1667, 0.8333, 0.074], ["N", 0.0, 0.0, 0.074], ["N", 0.1667, 0.3333, 0.074], ["N", 0.3333, 0.6667, 0.074], ["N", 0.3333, 0.1667, 0.074], ["N", 0.5, 0.5, 0.074], ["N", 0.6667, 0.8333, 0.074], ["N", 0.5, 0.0, 0.074], ["N", 0.6667, 0.3333, 0.074], ["N", 0.8333, 0.6667, 0.074], ["N", 0.8333, 0.1667, 0.074], ["Ga", 0.0, 0.5, 0.1187], ["Ga", 0.1667, 0.8333, 0.1187], ["Ga", 0.0, 0.0, 0.1187], ["Ga", 0.1667, 0.3333, 0.1187], ["Ga", 0.3333, 0.6667, 0.1187], ["Ga", 0.3333, 0.1667, 0.1187], ["Ga", 0.5, 0.5, 0.1187], ["Ga", 0.6667, 0.8333, 0.1187], ["Ga", 0.5, 0.0, 0.1187], ["Ga", 0.6667, 0.3333, 0.1187], ["Ga", 0.8333, 0.6667, 0.1187], ["Ga", 0.8333, 0.1667, 0.1187], ["N", 0.1667, 0.6667, 0.1334], ["N", 0.3333, 1.0, 0.1334], ["N", 0.1667, 0.1667, 0.1334], ["N", 0.3333, 0.5, 0.1334], ["N", 0.5, 0.8333, 0.1334], ["N", 0.5, 0.3333, 0.1334], ["N", 0.6667, 0.6667, 0.1334], ["N", 0.8333, 1.0, 0.1334], ["N", 0.6667, 0.1667, 0.1334], ["N", 0.8333, 0.5, 0.1334], ["N", 0.0, 0.8333, 0.1334], ["N", 1.0, 0.3333, 0.1334], ["Ga", 0.1667, 0.6667, 0.1781], ["Ga", 0.3333, 1.0, 0.1781], ["Ga", 0.1667, 0.1667, 0.1781], ["Ga", 0.3333, 0.5, 0.1781], ["Ga", 0.5, 0.8333, 0.1781], ["Ga", 0.5, 0.3333, 0.1781], ["Ga", 0.6667, 0.6667, 0.1781], ["Ga", 0.8333, 1.0, 0.1781], ["Ga", 0.6667, 0.1667, 0.1781], ["Ga", 0.8333, 0.5, 0.1781], ["Ga", 0.0, 0.8333, 0.1781], ["Ga", 1.0, 0.3333, 0.1781], ["N", 0.0, 0.5, 0.1927], ["N", 0.1667, 0.8333, 0.1927], ["N", 0.0, 0.0, 0.1927], ["N", 0.1667, 0.3333, 0.1927], ["N", 0.3333, 0.6667, 0.1927], ["N", 0.3333, 0.1667, 0.1927], ["N", 0.5, 0.5, 0.1927], ["N", 0.6667, 0.8333, 0.1927], ["N", 0.5, 0.0, 0.1927], ["N", 0.6667, 0.3333, 0.1927], ["N", 0.8333, 0.6667, 0.1927], ["N", 0.8333, 0.1667, 0.1927], ["Ga", 0.0, 0.5, 0.2375], ["Ga", 0.1667, 0.8333, 0.2375], ["Ga", 0.0, 0.0, 0.2375], ["Ga", 0.1667, 0.3333, 0.2375], ["Ga", 0.3333, 0.6667, 0.2375], ["Ga", 0.3333, 0.1667, 0.2375], ["Ga", 0.5, 0.5, 0.2375], ["Ga", 0.6667, 0.8333, 0.2375], ["Ga", 0.5, 0.0, 0.2375], ["Ga", 0.6667, 0.3333, 0.2375], ["Ga", 0.8333, 0.6667, 0.2375], ["Ga", 0.8333, 0.1667, 0.2375], ["N", 0.1667, 0.6667, 0.2521], ["N", 0.3333, 1.0, 0.2521], ["N", 0.1667, 0.1667, 0.2521], ["N", 0.3333, 0.5, 0.2521], ["N", 0.5, 0.8333, 0.2521], ["N", 0.5, 0.3333, 0.2521], ["N", 0.6667, 0.6667, 0.2521], ["N", 0.8333, 1.0, 0.2521], ["N", 0.6667, 0.1667, 0.2521], ["N", 0.8333, 0.5, 0.2521], ["N", 0.0, 0.8333, 0.2521], ["N", 1.0, 0.3333, 0.2521], ["H", 0.3333, 1.0, 0.2754], ["H", 0.1667, 0.1667, 0.2754], ["H", 0.3333, 0.5, 0.2754], ["H", 0.5, 0.8333, 0.2754], ["H", 0.6667, 0.6667, 0.2754], ["H", 0.6667, 0.1667, 0.2754], ["H", 0.8333, 0.5, 0.2754], ["H", 0.0, 0.8333, 0.2754], ["H", 1.0, 0.3333, 0.2754], ["O", 0.8494, 0.1741, 0.6839], ["O", 0.229, 0.6147, 0.7891], ["O", 0.8503, 0.3628, 0.8583], ["Ti", 0.1846, 0.6473, 0.7045], ["N", 0.7965, 0.8461, 0.8948], ["N", 0.5512, 0.1618, 0.8554], ["Ti", 0.5176, 0.2512, 0.7666], ["Ti", 0.4995, 0.1696, 0.9376], ["N", 0.6489, 0.3249, 0.7987], ["Ti", 0.5189, 0.7999, 0.7265], ["Ti", 0.1478, 0.133, 0.7078], ["N", 0.832, 0.6755, 0.9555], ["Ti", 0.404, 0.4003, 0.8939], ["Ti", 0.6689, 0.928, 0.7818], ["N", 0.483, 0.8293, 0.9093], ["O", 0.6844, 0.9398, 0.8511], ["O", 0.9901, 0.2071, 0.844], ["Ti", 0.4958, 0.6642, 0.9334], ["Ti", 0.8667, 0.8155, 0.8061], ["Ti", 0.9891, 0.5071, 0.8793], ["N", 0.3175, 0.1536, 0.6872], ["O", 0.0157, 0.8558, 0.785], ["O", 0.741, 0.7042, 0.8446], ["Hf", 0.6585, 0.0002, 0.9291], ["O", 0.0824, 0.3355, 0.7829], ["Ti", 0.316, 0.6719, 0.874], ["O", 0.1827, 0.6815, 0.9087], ["N", 0.3644, 0.206, 0.798], ["O", 0.3335, 0.6495, 0.6831], ["O", 0.5493, 0.3463, 0.9076], ["O", 0.575, 0.416, 0.7423], ["Ti", 0.6848, 0.3136, 0.8809], ["O", 0.6623, 0.4332, 0.8513], ["Ti", 0.0702, 0.5295, 0.7634], ["O", 0.2476, 0.8887, 0.7998], ["O", 0.0271, 0.4979, 0.6824], ["O", 0.5037, 0.6288, 0.7286], ["O", 0.2804, 0.2553, 0.9144], ["O", 0.2967, 0.3135, 0.7321], ["O", 0.8714, 0.6726, 0.6826], ["O", 0.1593, 0.3198, 0.6846], ["O", 0.1303, 0.3416, 0.9567], ["O", 0.1867, 0.8417, 0.9571], ["O", 0.3294, 0.5378, 0.9047], ["O", 0.6444, 0.1796, 0.9129], ["Ti", 0.3372, 0.8595, 0.9293], ["Ti", 0.6363, 0.6045, 0.7616], ["Ti", 0.9692, 0.1494, 0.7726], ["N", 0.4406, 0.5002, 0.7802], ["O", 0.9415, 0.6422, 0.8491], ["N", 0.5245, 0.5286, 0.9559], ["Ti", 0.9155, 0.7776, 0.8729], ["O", 0.397, 0.3288, 0.8578], ["Hf", 0.3354, 0.9861, 0.7082], ["O", 0.9905, 0.1614, 0.7301], ["N", 0.4581, 0.4634, 0.6822], ["O", 0.8348, 0.1524, 0.9567], ["O", 0.9345, 0.4579, 0.7989], ["O", 0.5344, 0.9847, 0.8025], ["O", 0.4869, 0.9993, 0.6838], ["N", 0.2655, 0.4193, 0.8231], ["Ti", 0.7799, 0.2881, 0.774], ["Ti", 0.6635, 0.5021, 0.9352], ["O", 0.3423, 0.019, 0.9121], ["O", 0.8621, 0.9723, 0.7929], ["Ti", 0.9855, 0.6648, 0.9335], ["O", 0.6289, 0.3338, 0.6819], ["N", 0.9146, 0.3671, 0.7417], ["O", 0.8, 0.1445, 0.7878], ["O", 0.6644, 0.8614, 0.6841], ["Hf", 0.967, 0.78, 0.7176], ["O", 0.5797, 0.6009, 0.9003], ["Ti", 0.9088, 0.0534, 0.8682], ["O", 0.3725, 0.8494, 0.8558], ["Ti", 0.9833, 0.2223, 0.9258], ["N", 0.979, 0.9857, 0.688], ["N", 0.7009, 0.9527, 0.7395], ["O", 0.7905, 0.7272, 0.7388], ["Ti", 0.2778, 0.3271, 0.7888], ["N", 0.022, 0.8423, 0.9101], ["O", 0.6627, 0.7475, 0.7913], ["Ti", 0.8576, 0.8478, 0.9353], ["N", 0.1752, 0.5041, 0.7291], ["O", 0.059, 0.6669, 0.7383], ["O", 0.97, 0.9276, 0.846], ["O", 0.8191, 0.1038, 0.8987], ["N", 0.3762, 0.0431, 0.7547], ["Ti", 0.3711, 0.8806, 0.7747], ["N", 0.6789, 0.8387, 0.9531], ["Ti", 0.4934, 0.3392, 0.7021], ["Ti", 0.8089, 0.5034, 0.821], ["O", 0.7773, 0.6052, 0.7926], ["O", 0.1394, 0.9851, 0.7325], ["O", 0.6383, 0.2074, 0.7471], ["O", 0.3407, 0.6647, 0.9579], ["O", 0.6391, 0.3442, 0.96], ["Ti", 0.817, 0.0067, 0.703], ["N", 0.4977, 0.0081, 0.9566], ["O", 0.3417, 0.8111, 0.7291], ["O", 0.3356, 0.1491, 0.9601], ["O", 0.1216, 0.1302, 0.7805], ["N", 0.1489, 0.5487, 0.8546], ["Ti", 0.212, 0.0157, 0.7793], ["N", 0.4797, 0.783, 0.7706], ["O", 0.0393, 0.1063, 0.9009], ["N", 0.85, 0.5329, 0.9067], ["O", 0.1676, 0.8189, 0.6859], ["N", 0.0186, 0.3838, 0.9079], ["N", 0.032, 0.5464, 0.959], ["Hf", 0.1769, 0.0514, 0.9264], ["Ti", 0.6393, 0.7511, 0.867], ["Ti", 0.9985, 0.3426, 0.7093], ["O", 0.0116, 0.0031, 0.9575], ["Ti", 0.1552, 0.5144, 0.937], ["O", 0.4556, 0.6656, 0.8471], ["Ti", 0.5027, 0.2755, 0.8321], ["Ti", 0.3288, 0.4694, 0.7098], ["Ti", 0.5389, 0.9871, 0.8447], ["Ti", 0.0907, 0.3899, 0.8268], ["Ti", 0.3987, 0.6145, 0.8027]]}, "structure_after_r2scan": {"lattice_angstrom": [[9.567, 5.524, 0.0], [-9.567, 5.524, 0.0], [0.0, 0.0, 43.746]], "sites_fractional": [["Ga", 0.9999, 0.4979, 0.64], ["Ga", 0.165, 0.8306, 0.6413], ["Ga", 0.9967, 0.9945, 0.6434], ["Ga", 0.1669, 0.3302, 0.6415], ["Ga", 0.3352, 0.6636, 0.6401], ["Ga", 0.3321, 0.1644, 0.6427], ["Ga", 0.4972, 0.4956, 0.6407], ["Ga", 0.6648, 0.8321, 0.6415], ["Ga", 0.5006, 0.9992, 0.642], ["Ga", 0.6638, 0.3315, 0.6406], ["Ga", 0.8356, 0.6641, 0.6421], ["Ga", 0.834, 0.1667, 0.6404], ["N", 0.1676, 0.666, 0.6268], ["N", 0.332, 0.9978, 0.6272], ["N", 0.1641, 0.1621, 0.6276], ["N", 0.3308, 0.4966, 0.6258], ["N", 0.4995, 0.8321, 0.6267], ["N", 0.4965, 0.3288, 0.6255], ["N", 0.6672, 0.6652, 0.628], ["N", 0.8329, 0.9984, 0.627], ["N", 0.667, 0.1653, 0.627], ["N", 0.8331, 0.4968, 0.6266], ["N", 0.0009, 0.8327, 0.6267], ["N", 0.0011, 0.3317, 0.6264], ["Ga", 0.167, 0.6671, 0.582], ["Ga", 0.3331, 0.0001, 0.5825], ["Ga", 0.1664, 0.1657, 0.5828], ["Ga", 0.3327, 0.4992, 0.5817], ["Ga", 0.5002, 0.8336, 0.5821], ["Ga", 0.4989, 0.3322, 0.5818], ["Ga", 0.667, 0.6666, 0.5827], ["Ga", 0.8339, 0.9998, 0.5823], ["Ga", 0.6665, 0.1665, 0.5822], ["Ga", 0.8331, 0.4997, 0.5821], ["Ga", 0.0004, 0.8339, 0.5823], ["Ga", 0.0005, 0.333, 0.5819], ["N", 0.0, 0.5, 0.5674], ["N", 0.1667, 0.8333, 0.5674], ["N", 0.0, 0.0, 0.5674], ["N", 0.1667, 0.3333, 0.5674], ["N", 0.3333, 0.6667, 0.5674], ["N", 0.3333, 0.1667, 0.5674], ["N", 0.5, 0.5, 0.5674], ["N", 0.6667, 0.8333, 0.5674], ["N", 0.5, 0.0, 0.5674], ["N", 0.6667, 0.3333, 0.5674], ["N", 0.8333, 0.6667, 0.5674], ["N", 0.8333, 0.1667, 0.5674], ["Ga", 0.0, 0.5, 0.5226], ["Ga", 0.1667, 0.8333, 0.5226], ["Ga", 0.0, 0.0, 0.5226], ["Ga", 0.1667, 0.3333, 0.5226], ["Ga", 0.3333, 0.6667, 0.5226], ["Ga", 0.3333, 0.1667, 0.5226], ["Ga", 0.5, 0.5, 0.5226], ["Ga", 0.6667, 0.8333, 0.5226], ["Ga", 0.5, 0.0, 0.5226], ["Ga", 0.6667, 0.3333, 0.5226], ["Ga", 0.8333, 0.6667, 0.5226], ["Ga", 0.8333, 0.1667, 0.5226], ["N", 0.1667, 0.6667, 0.508], ["N", 0.3333, 1.0, 0.508], ["N", 0.1667, 0.1667, 0.508], ["N", 0.3333, 0.5, 0.508], ["N", 0.5, 0.8333, 0.508], ["N", 0.5, 0.3333, 0.508], ["N", 0.6667, 0.6667, 0.508], ["N", 0.8333, 1.0, 0.508], ["N", 0.6667, 0.1667, 0.508], ["N", 0.8333, 0.5, 0.508], ["N", 0.0, 0.8333, 0.508], ["N", 1.0, 0.3333, 0.508], ["Ga", 0.1667, 0.6667, 0.4633], ["Ga", 0.3333, 1.0, 0.4633], ["Ga", 0.1667, 0.1667, 0.4633], ["Ga", 0.3333, 0.5, 0.4633], ["Ga", 0.5, 0.8333, 0.4633], ["Ga", 0.5, 0.3333, 0.4633], ["Ga", 0.6667, 0.6667, 0.4633], ["Ga", 0.8333, 1.0, 0.4633], ["Ga", 0.6667, 0.1667, 0.4633], ["Ga", 0.8333, 0.5, 0.4633], ["Ga", 0.0, 0.8333, 0.4633], ["Ga", 1.0, 0.3333, 0.4633], ["N", 0.0, 0.5, 0.4486], ["N", 0.1667, 0.8333, 0.4486], ["N", 0.0, 0.0, 0.4486], ["N", 0.1667, 0.3333, 0.4486], ["N", 0.3333, 0.6667, 0.4486], ["N", 0.3333, 0.1667, 0.4486], ["N", 0.5, 0.5, 0.4486], ["N", 0.6667, 0.8333, 0.4486], ["N", 0.5, 0.0, 0.4486], ["N", 0.6667, 0.3333, 0.4486], ["N", 0.8333, 0.6667, 0.4486], ["N", 0.8333, 0.1667, 0.4486], ["Ga", 0.0, 0.5, 0.4039], ["Ga", 0.1667, 0.8333, 0.4039], ["Ga", 0.0, 0.0, 0.4039], ["Ga", 0.1667, 0.3333, 0.4039], ["Ga", 0.3333, 0.6667, 0.4039], ["Ga", 0.3333, 0.1667, 0.4039], ["Ga", 0.5, 0.5, 0.4039], ["Ga", 0.6667, 0.8333, 0.4039], ["Ga", 0.5, 0.0, 0.4039], ["Ga", 0.6667, 0.3333, 0.4039], ["Ga", 0.8333, 0.6667, 0.4039], ["Ga", 0.8333, 0.1667, 0.4039], ["N", 0.1667, 0.6667, 0.3893], ["N", 0.3333, 1.0, 0.3893], ["N", 0.1667, 0.1667, 0.3893], ["N", 0.3333, 0.5, 0.3893], ["N", 0.5, 0.8333, 0.3893], ["N", 0.5, 0.3333, 0.3893], ["N", 0.6667, 0.6667, 0.3893], ["N", 0.8333, 1.0, 0.3893], ["N", 0.6667, 0.1667, 0.3893], ["N", 0.8333, 0.5, 0.3893], ["N", 0.0, 0.8333, 0.3893], ["N", 1.0, 0.3333, 0.3893], ["H", 0.3333, 1.0, 0.366], ["H", 0.1667, 0.1667, 0.366], ["H", 0.3333, 0.5, 0.366], ["H", 0.5, 0.8333, 0.366], ["H", 0.6667, 0.6667, 0.366], ["H", 0.6667, 0.1667, 0.366], ["H", 0.8333, 0.5, 0.366], ["H", 0.0, 0.8333, 0.366], ["H", 1.0, 0.3333, 0.366], ["Ga", 0.0019, 0.5056, 0.0002], ["Ga", 0.171, 0.8353, 0.9994], ["Ga", 0.0016, 0.0017, 0.0007], ["Ga", 0.1629, 0.3357, 0.9991], ["Ga", 0.3348, 0.6685, 0.001], ["Ga", 0.3341, 0.1679, 0.0017], ["Ga", 0.5011, 0.5026, 0.9992], ["Ga", 0.6693, 0.8341, 0.9974], ["Ga", 0.4989, 0.0011, 0.0001], ["Ga", 0.6658, 0.3369, 0.0017], ["Ga", 0.8323, 0.6692, 0.9997], ["Ga", 0.8347, 0.1685, 0.9994], ["N", 0.1709, 0.671, 0.0156], ["N", 0.334, 0.0011, 0.0156], ["N", 0.1665, 0.1706, 0.0139], ["N", 0.3319, 0.499, 0.014], ["N", 0.5036, 0.8356, 0.014], ["N", 0.4985, 0.3361, 0.0155], ["N", 0.6673, 0.6696, 0.0149], ["N", 0.8344, 0.0012, 0.0141], ["N", 0.6679, 0.1692, 0.0141], ["N", 0.8335, 0.5032, 0.0147], ["N", 0.0026, 0.8347, 0.0141], ["N", 0.998, 0.3357, 0.0146], ["Ga", 0.1675, 0.6677, 0.0596], ["Ga", 0.3333, 0.9994, 0.0596], ["Ga", 0.1665, 0.1676, 0.0592], ["Ga", 0.3332, 0.4996, 0.0589], ["Ga", 0.5011, 0.8337, 0.0589], ["Ga", 0.4997, 0.3343, 0.0597], ["Ga", 0.6669, 0.6675, 0.059], ["Ga", 0.8328, 0.9996, 0.0589], ["Ga", 0.667, 0.1668, 0.0591], ["Ga", 0.8337, 0.5009, 0.0593], ["Ga", 0.0005, 0.8331, 0.059], ["Ga", 0.9996, 0.3336, 0.0591], ["N", 0.0, 0.5, 0.074], ["N", 0.1667, 0.8333, 0.074], ["N", 0.0, 0.0, 0.074], ["N", 0.1667, 0.3333, 0.074], ["N", 0.3333, 0.6667, 0.074], ["N", 0.3333, 0.1667, 0.074], ["N", 0.5, 0.5, 0.074], ["N", 0.6667, 0.8333, 0.074], ["N", 0.5, 0.0, 0.074], ["N", 0.6667, 0.3333, 0.074], ["N", 0.8333, 0.6667, 0.074], ["N", 0.8333, 0.1667, 0.074], ["Ga", 0.0, 0.5, 0.1187], ["Ga", 0.1667, 0.8333, 0.1187], ["Ga", 0.0, 0.0, 0.1187], ["Ga", 0.1667, 0.3333, 0.1187], ["Ga", 0.3333, 0.6667, 0.1187], ["Ga", 0.3333, 0.1667, 0.1187], ["Ga", 0.5, 0.5, 0.1187], ["Ga", 0.6667, 0.8333, 0.1187], ["Ga", 0.5, 0.0, 0.1187], ["Ga", 0.6667, 0.3333, 0.1187], ["Ga", 0.8333, 0.6667, 0.1187], ["Ga", 0.8333, 0.1667, 0.1187], ["N", 0.1667, 0.6667, 0.1334], ["N", 0.3333, 1.0, 0.1334], ["N", 0.1667, 0.1667, 0.1334], ["N", 0.3333, 0.5, 0.1334], ["N", 0.5, 0.8333, 0.1334], ["N", 0.5, 0.3333, 0.1334], ["N", 0.6667, 0.6667, 0.1334], ["N", 0.8333, 1.0, 0.1334], ["N", 0.6667, 0.1667, 0.1334], ["N", 0.8333, 0.5, 0.1334], ["N", 0.0, 0.8333, 0.1334], ["N", 1.0, 0.3333, 0.1334], ["Ga", 0.1667, 0.6667, 0.1781], ["Ga", 0.3333, 1.0, 0.1781], ["Ga", 0.1667, 0.1667, 0.1781], ["Ga", 0.3333, 0.5, 0.1781], ["Ga", 0.5, 0.8333, 0.1781], ["Ga", 0.5, 0.3333, 0.1781], ["Ga", 0.6667, 0.6667, 0.1781], ["Ga", 0.8333, 1.0, 0.1781], ["Ga", 0.6667, 0.1667, 0.1781], ["Ga", 0.8333, 0.5, 0.1781], ["Ga", 0.0, 0.8333, 0.1781], ["Ga", 1.0, 0.3333, 0.1781], ["N", 0.0, 0.5, 0.1927], ["N", 0.1667, 0.8333, 0.1927], ["N", 0.0, 0.0, 0.1927], ["N", 0.1667, 0.3333, 0.1927], ["N", 0.3333, 0.6667, 0.1927], ["N", 0.3333, 0.1667, 0.1927], ["N", 0.5, 0.5, 0.1927], ["N", 0.6667, 0.8333, 0.1927], ["N", 0.5, 0.0, 0.1927], ["N", 0.6667, 0.3333, 0.1927], ["N", 0.8333, 0.6667, 0.1927], ["N", 0.8333, 0.1667, 0.1927], ["Ga", 0.0, 0.5, 0.2375], ["Ga", 0.1667, 0.8333, 0.2375], ["Ga", 0.0, 0.0, 0.2375], ["Ga", 0.1667, 0.3333, 0.2375], ["Ga", 0.3333, 0.6667, 0.2375], ["Ga", 0.3333, 0.1667, 0.2375], ["Ga", 0.5, 0.5, 0.2375], ["Ga", 0.6667, 0.8333, 0.2375], ["Ga", 0.5, 0.0, 0.2375], ["Ga", 0.6667, 0.3333, 0.2375], ["Ga", 0.8333, 0.6667, 0.2375], ["Ga", 0.8333, 0.1667, 0.2375], ["N", 0.1667, 0.6667, 0.2521], ["N", 0.3333, 1.0, 0.2521], ["N", 0.1667, 0.1667, 0.2521], ["N", 0.3333, 0.5, 0.2521], ["N", 0.5, 0.8333, 0.2521], ["N", 0.5, 0.3333, 0.2521], ["N", 0.6667, 0.6667, 0.2521], ["N", 0.8333, 1.0, 0.2521], ["N", 0.6667, 0.1667, 0.2521], ["N", 0.8333, 0.5, 0.2521], ["N", 0.0, 0.8333, 0.2521], ["N", 1.0, 0.3333, 0.2521], ["H", 0.3333, 1.0, 0.2754], ["H", 0.1667, 0.1667, 0.2754], ["H", 0.3333, 0.5, 0.2754], ["H", 0.5, 0.8333, 0.2754], ["H", 0.6667, 0.6667, 0.2754], ["H", 0.6667, 0.1667, 0.2754], ["H", 0.8333, 0.5, 0.2754], ["H", 0.0, 0.8333, 0.2754], ["H", 1.0, 0.3333, 0.2754], ["O", 0.8538, 0.1749, 0.6834], ["O", 0.2357, 0.6225, 0.788], ["O", 0.8508, 0.3638, 0.8579], ["Ti", 0.1864, 0.6458, 0.7046], ["N", 0.797, 0.8454, 0.8946], ["N", 0.552, 0.1605, 0.8549], ["Ti", 0.5194, 0.2468, 0.767], ["Ti", 0.499, 0.1687, 0.9369], ["N", 0.6515, 0.3231, 0.7985], ["Ti", 0.5225, 0.7988, 0.7264], ["Ti", 0.1524, 0.1329, 0.7082], ["N", 0.8299, 0.6724, 0.9552], ["Ti", 0.4041, 0.3988, 0.8931], ["Ti", 0.6741, 0.9288, 0.7817], ["N", 0.4817, 0.829, 0.9096], ["O", 0.6871, 0.9384, 0.8512], ["O", 0.9922, 0.2071, 0.8438], ["Ti", 0.494, 0.6618, 0.9329], ["Ti", 0.8696, 0.815, 0.8059], ["Ti", 0.9908, 0.5055, 0.8796], ["N", 0.322, 0.1534, 0.6875], ["O", 0.0187, 0.8567, 0.7846], ["O", 0.7405, 0.7028, 0.8442], ["Hf", 0.6588, 0.9997, 0.9293], ["O", 0.0834, 0.337, 0.7823], ["Ti", 0.3125, 0.6714, 0.8737], ["O", 0.1812, 0.6771, 0.9082], ["N", 0.3665, 0.206, 0.7975], ["O", 0.3354, 0.6478, 0.6829], ["O", 0.5507, 0.3473, 0.907], ["O", 0.5747, 0.41, 0.7423], ["Ti", 0.6858, 0.3141, 0.8807], ["O", 0.6627, 0.4312, 0.8509], ["Ti", 0.0735, 0.5306, 0.7633], ["O", 0.2506, 0.8888, 0.8005], ["O", 0.0314, 0.4967, 0.6821], ["O", 0.5069, 0.6285, 0.7277], ["O", 0.2813, 0.2508, 0.913], ["O", 0.2961, 0.3134, 0.7329], ["O", 0.8755, 0.6722, 0.6822], ["O", 0.1632, 0.3176, 0.6845], ["O", 0.1313, 0.3413, 0.9565], ["O", 0.185, 0.8418, 0.9569], ["O", 0.3306, 0.5379, 0.9045], ["O", 0.6422, 0.177, 0.9123], ["Ti", 0.3383, 0.8582, 0.9293], ["Ti", 0.6429, 0.6022, 0.7621], ["Ti", 0.9736, 0.1501, 0.7723], ["N", 0.4451, 0.5037, 0.7798], ["O", 0.9397, 0.642, 0.8487], ["N", 0.5232, 0.5282, 0.9561], ["Ti", 0.9169, 0.7783, 0.8726], ["O", 0.3986, 0.3313, 0.8568], ["Hf", 0.3371, 0.9826, 0.7086], ["O", 0.9938, 0.162, 0.7298], ["N", 0.4599, 0.4592, 0.6824], ["O", 0.8334, 0.1515, 0.9568], ["O", 0.9384, 0.4559, 0.7988], ["O", 0.5357, 0.9821, 0.803], ["O", 0.4884, 0.0, 0.6835], ["N", 0.2662, 0.4206, 0.8215], ["Ti", 0.7825, 0.2872, 0.7732], ["Ti", 0.6604, 0.5012, 0.9353], ["O", 0.3429, 0.0175, 0.9119], ["O", 0.8672, 0.9739, 0.7929], ["Ti", 0.9825, 0.6628, 0.9335], ["O", 0.6361, 0.3346, 0.6816], ["N", 0.9148, 0.3701, 0.7407], ["O", 0.8021, 0.1439, 0.7871], ["O", 0.6694, 0.8649, 0.6835], ["Hf", 0.9706, 0.781, 0.717], ["O", 0.5795, 0.5989, 0.9008], ["Ti", 0.9096, 0.052, 0.8682], ["O", 0.3708, 0.8488, 0.8562], ["Ti", 0.9822, 0.22, 0.9258], ["N", 0.9833, 0.9856, 0.6879], ["N", 0.7066, 0.9511, 0.7393], ["O", 0.7933, 0.7215, 0.7381], ["Ti", 0.2815, 0.3282, 0.7874], ["N", 0.021, 0.839, 0.91], ["O", 0.6718, 0.7483, 0.7902], ["Ti", 0.8556, 0.8463, 0.9351], ["N", 0.1773, 0.5022, 0.7291], ["O", 0.0631, 0.6667, 0.7377], ["O", 0.9721, 0.9284, 0.846], ["O", 0.8202, 0.1037, 0.899], ["N", 0.3778, 0.0385, 0.7551], ["Ti", 0.3724, 0.8763, 0.7752], ["N", 0.6797, 0.8372, 0.9529], ["Ti", 0.5004, 0.338, 0.7018], ["Ti", 0.8123, 0.5, 0.8211], ["O", 0.7814, 0.6034, 0.7926], ["O", 0.1445, 0.9838, 0.7321], ["O", 0.639, 0.2023, 0.7469], ["O", 0.3403, 0.6616, 0.9579], ["O", 0.6365, 0.3431, 0.9597], ["Ti", 0.8211, 0.0075, 0.703], ["N", 0.4982, 0.0078, 0.9563], ["O", 0.3445, 0.809, 0.7289], ["O", 0.335, 0.1491, 0.9598], ["O", 0.1259, 0.1314, 0.7797], ["N", 0.1489, 0.5482, 0.8538], ["Ti", 0.2167, 0.0151, 0.7797], ["N", 0.4869, 0.7835, 0.7703], ["O", 0.0382, 0.1037, 0.901], ["N", 0.8508, 0.5289, 0.9066], ["O", 0.1704, 0.8175, 0.6853], ["N", 0.0213, 0.3825, 0.9074], ["N", 0.0316, 0.5443, 0.9584], ["Hf", 0.1767, 0.048, 0.9264], ["Ti", 0.6398, 0.7492, 0.8667], ["Ti", 0.0005, 0.341, 0.7092], ["O", 0.0097, 0.0018, 0.9573], ["Ti", 0.1554, 0.5124, 0.9369], ["O", 0.4564, 0.6668, 0.8471], ["Ti", 0.5038, 0.2747, 0.8319], ["Ti", 0.3325, 0.4697, 0.7106], ["Ti", 0.539, 0.9846, 0.845], ["Ti", 0.0895, 0.3874, 0.8264], ["Ti", 0.3998, 0.6145, 0.8029]]}, "definitions": "The barrier for holes is the channel's valence edge less the insulator's, and that for electrons is the insulator's conduction edge less the channel's. By our own rule, the glass's valence edge passes over one filled level for every 20 anions, which in oxides usually puts it 0.2 to 0.7 eV under the highest, and with nitrogen can put it further. Its conduction edge passes over up to as many empty levels that are spread over fewer than ten atoms.", "run_times": ["r²SCAN and HSE06 on the channel's crystal (4 atoms): 11 s on 16 vCPUs (Intel Xeon).", "melt, quench and vibrations of the glass with PET-MAD, 6 runs (107 atoms): 2,542 to 2,657 s each on 4 vCPUs (AMD EPYC).", "r²SCAN relaxation of the glass in the DFT code, 5 runs (107 atoms): 123 to 407 s each on 16 vCPUs (AMD EPYC).", "levels of the glass in the DFT code, once with HSE06 and twice with dielectric-dependent PBE0, 5 runs (107 atoms): 309 to 614 s each on 16 vCPUs (AMD EPYC).", "r²SCAN relaxation of the glass in the DFT code, with no result: 246 s on 16 vCPUs (AMD EPYC).", "melt and quench of the insulator on the channel with PET-MAD, 10 runs (288 atoms): 973 to 1,714 s each on 16 vCPUs (AMD EPYC, Intel Xeon).", "r²SCAN relaxation of the stack in the DFT code, 10 runs (378 atoms): 378 to 1,213 s each on 16 vCPUs (AMD EPYC, Intel Xeon)."]}